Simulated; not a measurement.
{"formula": "C", "space_group": "Fd-3m", "property": "the elastic constants, and the bulk, shear and Young's moduli", "method": {"name": "small strains, starting from the crystal as relaxed in revTPSS", "program": "VASP 6.6.1", "run_in": "revTPSS", "as_run": ["VASP strained the relaxed crystal, in revTPSS."], "in_general": "The cell is strained slightly along each independent direction, its atoms are relaxed, and the elastic constants are read from the stresses, in the ground state's own method and magnetic order. The moduli are Hill's means for a dense polycrystal at 0 K. They say how a perfect crystal gives at first, and nothing of when it yields or breaks. Our DFT code, VASP or ABINIT gives the forces and stresses, and our own scripts fit the constants to them. Outside our DFT code they also relax the atoms, and they correct VASP's stress for its cutoff."}, "notes": ["VASP strained the relaxed crystal, in revTPSS."], "structure": {"origin_choice": 2, "cell": {"a": 3.561}, "sites": [["C", "8a", 0.125, 0.125, 0.125]], "relaxed_in": "revTPSS", "starting_structure": "a measured one from the Crystallography Open Database"}, "values": {"bulk_modulus_in_GPa": 440, "shear_modulus_in_GPa": 521, "Young's_modulus_in_GPa": 1120}, "notes_on_the_results": {"notes": ["Elastic constants in GPa (atoms relaxed under strains of about 1%): C₁₁ = 1053, C₁₂ = 133, C₄₄ = 565.", "A polycrystal, by Hill's mean: bulk modulus 440 GPa, shear modulus 521 GPa, Young's modulus 1120 GPa, Poisson's ratio 0.08."]}, "run_times": {"this_calculation": ["The learned potential PET-OMat, finite-difference Hessian to precondition DFT's relaxation, 2 runs (2 atoms): 10 s each on 4 vCPUs (Intel Xeon).", "VASP, revTPSS relaxation in a fixed cell for the elastic constants, 2 runs (2 atoms, 12×12×12 k-mesh): 41 s (2 steps) and 54 s (3 steps) on 4 vCPUs (AMD EPYC).", "Together these used 7.7 vCPU-minutes."]}}